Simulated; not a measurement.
{"material": "amorphous Nb₂Si₂O₉ on Ge", "family": "amorphous insulators on silicon, germanium and other cubic channels", "design": {"channel": "Ge", "host": "Nb", "guest": "Si", "share": 0.5, "nitrogen": 0}, "what": "one cell of amorphous Nb₂Si₂O₉", "formula": "Nb16O72Si16", "method": "Quenched from the melt with the learned potential PET-MAD, which also gave the vibrations, and relaxed with its cell in r²SCAN (our DFT code). The gap with vibrations is from one snapshot, so its difference from the gap at rest is noisy. A gap is at Γ. It passes over one filled level for every 20 anions, and up to as many empty ones that are spread over fewer than ten atoms. Our DFT code is version 0.2.0, and VASP is version 6.6.1, in our patched build r10. PET-MAD gives forces in two ways, as the gradient of its energy and by a quicker direct prediction, which needn't agree with it. This cell was quenched with the gradient, and the glasses in the method's own check against measurements with the direct forces. The optical permittivity is from r²SCAN in VASP.", "check_against_measurements": {"summary": "This method failed its check, against internal photoemission from one group on 12 channels and photoemission from seven groups on silicon. Between channels, a change in the insulator's conduction edge over the channel's valence edge was 0.68 eV off (root mean square), where 0.5 was allowed and predicting no change gives 0.70. A change of insulator was 0.69 eV off for electrons, against 0.64, and 0.87 for holes, against 0.92. Without silica, both were about twice as far off as predicting no change. Against internal photoemission, the conduction edges of insulators other than silica lay 0.5 eV too low on silicon, on average, and 0.5 eV too high on germanium. Barriers for holes were 0.7 eV too high on average, and Al₂O₃'s and HfO₂'s on silicon 0.9 to 2.3 eV too high. Nine of the alloy channels weren't compared, SiGe among them. The channel's gap, which the barrier for electrons subtracts, is unchecked, as are the density, the permittivity and the bonds.", "properties": {}}, "caveats": ["By our own rule, a cell is partly crystallised if its cations' strongest Bragg peak is over half a perfect crystal's. Glassy ones have 0.15 to 0.4 of it, and some lie between.", "The hybrid's gaps of these glasses can miss those of real films by about 2 eV either way. Silica's is 9.9 eV against a measured 8.9 (Afanas'ev and Stesmans, 2000)."], "quench_ps": 13.8, "partly_crystallised": false, "density_g_cm3": 3.022, "optical_permittivity_zz": 2.972, "gap_ev": {"r2scan": 3.813, "hse06": 4.873, "dielectric_dependent_pbe0": 6.45, "dielectric_dependent_pbe0_with_vibrations": 5.999}, "cations": {"Nb": {"anions_around": 5.125, "median_bond_angstrom": 1.926}, "Si": {"anions_around": 4.0, "median_bond_angstrom": 1.621}}, "largest_force_left_ev_angstrom": 0.048, "structure_from_learned_potential": {"lattice_angstrom": [[11.932, 0.0, 0.0], [0.0, 11.932, 0.0], [0.0, 0.0, 11.932]], "sites_fractional": [["O", 0.3813, 0.755, 0.9792], ["O", 0.4877, 0.8694, 0.5425], ["O", 0.313, 0.3367, 0.1413], ["O", 0.3941, 0.8953, 0.797], ["O", 0.716, 0.6279, 0.2963], ["O", 0.4086, 0.3086, 0.3462], ["O", 0.9236, 0.0803, 0.1946], ["O", 0.0247, 0.902, 0.1078], ["Si", 0.6123, 0.9168, 0.5707], ["O", 0.0595, 0.1151, 0.4886], ["Si", 0.7181, 0.2948, 0.8319], ["O", 0.5971, 0.0216, 0.6568], ["O", 0.5998, 0.7949, 0.0486], ["Si", 0.9394, 0.3941, 0.8121], ["Si", 0.1484, 0.8881, 0.5936], ["O", 0.5795, 0.3112, 0.2066], ["Nb", 0.4798, 0.6622, 0.043], ["O", 0.2956, 0.8675, 0.2828], ["O", 0.9334, 0.9391, 0.3567], ["O", 0.4541, 0.6574, 0.6029], ["Nb", 0.986, 0.1155, 0.357], ["Nb", 0.229, 0.7121, 0.3213], ["Si", 0.8433, 0.6733, 0.2823], ["O", 0.5802, 0.0243, 0.948], ["O", 0.0597, 0.3554, 0.7645], ["O", 0.0083, 0.2636, 0.3179], ["Nb", 0.2926, 0.7964, 0.8173], ["O", 0.6568, 0.3448, 0.4287], ["O", 0.8016, 0.9435, 0.0286], ["O", 0.0938, 0.7945, 0.3357], ["Nb", 0.6694, 0.8967, 0.9649], ["O", 0.7115, 0.8235, 0.8336], ["O", 0.9626, 0.4551, 0.9331], ["O", 0.3618, 0.1045, 0.2353], ["O", 0.696, 0.4281, 0.8528], ["O", 0.9119, 0.565, 0.2361], ["Nb", 0.0988, 0.7841, 0.0512], ["O", 0.2806, 0.5633, 0.2548], ["O", 0.34, 0.6442, 0.7918], ["Nb", 0.6977, 0.2732, 0.3021], ["O", 0.2267, 0.9414, 0.4916], ["O", 0.1994, 0.2477, 0.6439], ["O", 0.9833, 0.4664, 0.4196], ["Si", 0.0466, 0.5622, 0.9357], ["Si", 0.9532, 0.6101, 0.7103], ["Nb", 0.4883, 0.3828, 0.4512], ["Nb", 0.9681, 0.4184, 0.2708], ["O", 0.0965, 0.4331, 0.184], ["O", 0.1732, 0.8348, 0.9241], ["O", 0.3875, 0.4572, 0.5423], ["Si", 0.1638, 0.3721, 0.6798], ["O", 0.6593, 0.2421, 0.7231], ["Si", 0.7353, 0.7438, 0.7255], ["Si", 0.9847, 0.8249, 0.4122], ["O", 0.5591, 0.7222, 0.4106], ["O", 0.503, 0.2608, 0.5628], ["O", 0.1937, 0.7181, 0.1521], ["O", 0.1348, 0.44, 0.5679], ["O", 0.478, 0.1818, 0.8325], ["O", 0.5785, 0.5948, 0.9368], ["O", 0.1667, 0.5301, 0.9899], ["O", 0.671, 0.6255, 0.7406], ["Si", 0.7056, 0.0419, 0.3556], ["Nb", 0.387, 0.5365, 0.6883], ["O", 0.8673, 0.7146, 0.7211], ["O", 0.5351, 0.512, 0.3677], ["O", 0.6765, 0.9681, 0.4636], ["O", 0.8063, 0.1389, 0.375], ["O", 0.2073, 0.797, 0.6754], ["Nb", 0.2637, 0.0121, 0.3321], ["O", 0.8952, 0.7215, 0.4016], ["O", 0.6683, 0.2273, 0.9402], ["O", 0.6098, 0.1306, 0.3169], ["O", 0.8579, 0.7748, 0.1958], ["O", 0.0307, 0.8451, 0.5394], ["O", 0.8544, 0.2901, 0.8253], ["O", 0.0517, 0.6112, 0.8065], ["Si", 0.551, 0.1577, 0.944], ["O", 0.478, 0.1882, 0.0525], ["O", 0.0068, 0.6144, 0.5878], ["Nb", 0.52, 0.1586, 0.6792], ["O", 0.8231, 0.3471, 0.2384], ["Si", 0.5825, 0.6288, 0.3156], ["O", 0.6899, 0.8165, 0.621], ["O", 0.1523, 0.6092, 0.4227], ["O", 0.3719, 0.0968, 0.6511], ["O", 0.3401, 0.7263, 0.4343], ["O", 0.5148, 0.6565, 0.201], ["Si", 0.6185, 0.533, 0.824], ["Nb", 0.2292, 0.1075, 0.5834], ["Si", 0.0705, 0.5355, 0.4987], ["Nb", 0.2481, 0.4854, 0.1264], ["O", 0.1259, 0.0495, 0.2839], ["Nb", 0.8721, 0.9392, 0.1763], ["O", 0.2906, 0.1319, 0.4409], ["O", 0.2689, 0.4375, 0.7352], ["O", 0.5116, 0.4769, 0.7583], ["O", 0.7304, 0.9609, 0.2511], ["O", 0.8896, 0.49, 0.7277], ["Nb", 0.4261, 0.2405, 0.1932], ["O", 0.9987, 0.6689, 0.0069], ["Si", 0.458, 0.7435, 0.4982], ["O", 0.3823, 0.5363, 0.054], ["O", 0.1418, 0.002, 0.6698]]}, "structure_after_r2scan": {"lattice_angstrom": [[11.79, -0.245, -0.137], [-0.245, 11.969, 0.243], [-0.137, 0.243, 12.034]], "sites_fractional": [["O", 0.3767, 0.7308, 0.9709], ["O", 0.4891, 0.8627, 0.5375], ["O", 0.2988, 0.3303, 0.1447], ["O", 0.4008, 0.8775, 0.791], ["O", 0.7149, 0.6316, 0.2906], ["O", 0.4093, 0.3072, 0.341], ["O", 0.9293, 0.0854, 0.1904], ["O", 0.0131, 0.9146, 0.0836], ["Si", 0.6132, 0.9175, 0.5702], ["O", 0.061, 0.1101, 0.4853], ["Si", 0.7197, 0.2951, 0.8395], ["O", 0.595, 0.0199, 0.6529], ["O", 0.5977, 0.7916, 0.0332], ["Si", 0.9451, 0.3945, 0.8154], ["Si", 0.1416, 0.8881, 0.6], ["O", 0.577, 0.3144, 0.1992], ["Nb", 0.4828, 0.6493, 0.0413], ["O", 0.3003, 0.8723, 0.2957], ["O", 0.9318, 0.9407, 0.3533], ["O", 0.4664, 0.6463, 0.5962], ["Nb", 0.9878, 0.1173, 0.3531], ["Nb", 0.2238, 0.7188, 0.3209], ["Si", 0.8455, 0.6765, 0.2836], ["O", 0.571, 0.0247, 0.9472], ["O", 0.0623, 0.3536, 0.7675], ["O", 0.013, 0.2677, 0.32], ["Nb", 0.2924, 0.7814, 0.8168], ["O", 0.6567, 0.3414, 0.4217], ["O", 0.79, 0.9534, 0.0315], ["O", 0.0958, 0.8024, 0.3513], ["Nb", 0.6655, 0.9015, 0.954], ["O", 0.7287, 0.8332, 0.8319], ["O", 0.9725, 0.4553, 0.9331], ["O", 0.3625, 0.105, 0.2404], ["O", 0.7037, 0.4281, 0.8557], ["O", 0.9167, 0.5709, 0.2482], ["Nb", 0.0892, 0.7951, 0.0435], ["O", 0.2766, 0.5773, 0.2419], ["O", 0.3343, 0.6341, 0.7738], ["Nb", 0.6938, 0.2737, 0.2979], ["O", 0.2241, 0.943, 0.5008], ["O", 0.1857, 0.2455, 0.6359], ["O", 0.9761, 0.4547, 0.4331], ["Si", 0.0494, 0.5704, 0.9351], ["Si", 0.9584, 0.6135, 0.7073], ["Nb", 0.4888, 0.3787, 0.4489], ["Nb", 0.9679, 0.4222, 0.2797], ["O", 0.0919, 0.4384, 0.1856], ["O", 0.1781, 0.8317, 0.9216], ["O", 0.3921, 0.4449, 0.5431], ["Si", 0.1657, 0.3668, 0.682], ["O", 0.6622, 0.2408, 0.7305], ["Si", 0.7435, 0.7503, 0.7296], ["Si", 0.9812, 0.829, 0.4161], ["O", 0.5592, 0.7244, 0.4028], ["O", 0.5096, 0.255, 0.5614], ["O", 0.1785, 0.7449, 0.1588], ["O", 0.1434, 0.4535, 0.5786], ["O", 0.4741, 0.1826, 0.8302], ["O", 0.5858, 0.5827, 0.9466], ["O", 0.1715, 0.5484, 0.9954], ["O", 0.6752, 0.6325, 0.7538], ["Si", 0.7066, 0.0404, 0.3501], ["Nb", 0.3918, 0.5269, 0.685], ["O", 0.8742, 0.7164, 0.717], ["O", 0.5347, 0.5129, 0.3673], ["O", 0.6777, 0.9697, 0.4622], ["O", 0.8101, 0.1382, 0.3679], ["O", 0.1968, 0.7936, 0.6806], ["Nb", 0.2647, 0.0142, 0.3418], ["O", 0.8902, 0.7239, 0.4039], ["O", 0.6643, 0.2277, 0.947], ["O", 0.6093, 0.1275, 0.3111], ["O", 0.8665, 0.7789, 0.1947], ["O", 0.0195, 0.8506, 0.5441], ["O", 0.857, 0.2896, 0.8351], ["O", 0.0587, 0.618, 0.8051], ["Si", 0.5425, 0.1575, 0.9456], ["O", 0.4675, 0.188, 0.0497], ["O", 0.0091, 0.617, 0.5844], ["Nb", 0.5228, 0.1556, 0.6816], ["O", 0.8242, 0.3521, 0.2392], ["Si", 0.5811, 0.6317, 0.313], ["O", 0.6926, 0.8199, 0.6235], ["O", 0.141, 0.6018, 0.4082], ["O", 0.3676, 0.0987, 0.6575], ["O", 0.3376, 0.7158, 0.4361], ["O", 0.5115, 0.6594, 0.198], ["Si", 0.6243, 0.5316, 0.8324], ["Nb", 0.2252, 0.1076, 0.5847], ["Si", 0.067, 0.5343, 0.5009], ["Nb", 0.2449, 0.4843, 0.1287], ["O", 0.1276, 0.0508, 0.287], ["Nb", 0.8726, 0.9445, 0.1741], ["O", 0.2947, 0.1333, 0.4452], ["O", 0.2812, 0.4161, 0.7394], ["O", 0.5155, 0.476, 0.7653], ["O", 0.7301, 0.9611, 0.249], ["O", 0.8953, 0.4906, 0.7289], ["Nb", 0.4203, 0.2425, 0.1881], ["O", 0.9936, 0.6706, 0.0005], ["Si", 0.4616, 0.7371, 0.4934], ["O", 0.3898, 0.518, 0.0606], ["O", 0.1368, 0.9997, 0.6729]]}, "run_times": ["r²SCAN and HSE06 on the channel's crystal in our DFT code (8 atoms): 44 s on 16 vCPUs (Intel Xeon).", "melt and quench of the insulator on the channel with PET-MAD, 10 runs (234 atoms): 510 to 1,268 s each on 16 vCPUs (AMD EPYC, Intel Xeon).", "r²SCAN relaxation of the stack in our DFT code, 10 runs (234 atoms): 346 to 1,072 s each on 16 vCPUs (AMD EPYC, Intel Xeon).", "melt, quench and vibrations of the glass with PET-MAD, on its energy's gradient, 6 runs (104 atoms): 1,958 to 2,135 s each on 4 vCPUs (Intel Xeon).", "r²SCAN relaxation of the glass in our DFT code, 6 runs (104 atoms): 126 to 1,464 s each on 16 vCPUs (AMD EPYC, Intel Xeon).", "levels of the glass in our DFT code, once with HSE06 and twice with dielectric-dependent PBE0, 6 runs (104 atoms): 241 to 674 s each on 16 vCPUs (AMD EPYC, Intel Xeon)."]}